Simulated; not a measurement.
{"formula": "AgAlTeSe", "space_group": "I2_12_12_1", "property": "refractive index and optical absorption", "method": {"name": "r²SCAN+rVV10 by independent particles, moved to HSE06's gap, without excitons, local fields, phonons or spin–orbit coupling", "program": "dft", "known_error": "In our tests on 54 crystals with direct gaps over 1.2 eV, it missed the refractive index measured below the gap by 3% on average, while Abbe numbers were about a quarter too high, and absorption near the edge was often only half the measured."}, "notes": ["If p, d or f levels of Te form a band edge, spin–orbit coupling mixes them, which can shrink the spread between polarisations.", "The onsets share the error of HSE06's gap. In our tests on 80 compounds of Cu or Ag, HSE06 missed the measured gap by 0.35 eV on average, and was usually too narrow.", "The remaining notes are on the crystal's structure and ground state.", "r²SCAN+rVV10 puts Cu's and Ag's filled d levels too high, so such a compound's gap is typically 0.6 to 1.1 eV too narrow, and can close.", "With spin–orbit coupling a gap in r²SCAN+rVV10 is usually too narrow, so it needn't be nearer the real one than the gap without."], "caution": "Some of these results are doubtful; see the notes after them.", "values": {"refractive_index_at_long_wavelengths": 2.59, "electronic_permittivity": 6.7, "refractive_index_at_589_nm": 2.87, "refractive_index_at_589_nm_by_polarisation": {"along a": 2.87, "along b": 2.85, "along c": 2.89}, "birefringence_at_long_wavelengths": 0.046, "birefringence_at_589_nm": 0.038, "abbe_number": null, "onset_of_direct_absorption_at_1_per_μm_eV": 2.16, "onset_above_band_gap_eV": 0.09, "onset_of_direct_absorption_at_10_per_μm_eV": 3.36, "direct_absorption_at_589_nm_per_μm": 0.51, "efficiency_of_an_ideal_solar_cell_0.5_μm_thick_by_direct_absorption_percent": 18.1}, "structure": {"cell": {"a": 6.075, "b": 6.28, "c": 11.387}, "sites": [["Ag", "4c", 0, 0.25, 0.1105], ["Al", "4c", 0, 0.25, 0.6165], ["Te", "4a", 0.733, 0, 0.25], ["Se", "4b", 0.25, 0.9593, 0]], "relaxed_in": "r²SCAN+rVV10", "starting_structure": "a calculated one, made by putting other elements into a structure from the Materials Project or the Crystallography Open Database and relaxing it with the learned potential PET-OMat"}, "ground_state": {"method": "r²SCAN+rVV10", "program": "dft", "energy_above_hull_meV_per_atom": 27, "magnetic_order": "none"}, "notes_on_the_results": {"notes": ["Every transition is moved up by 0.48 eV, which makes the least direct gap 2.07 eV, as in HSE06. That is also its band gap.", "The transition across r²SCAN+rVV10's least direct gap, at Γ, is allowed: its Kane energy 2|p|²/m is 2.5 eV, as a mean over polarisations (0.00 along a, 0.00 along b and 7.6 along c). Another strong transition lies only 0.03 eV higher, and isn't counted.", "Some polarisation reaches 1 per μm at 2.10 eV, and at 2.33 eV all of them do, a spread of 0.23 eV. By axis, it is first reached at 2.15 eV along a, 2.33 eV along b and 2.10 eV along c.", "Up to 9 eV, the mean ε₂, smoothed, has a peak of 9.8 at 5.4 eV.", "Light of 589 nm lies above the direct gap, so the index there is the real part of a complex one, which we haven't tested and which can change fast with the wavelength. The mean index rises by 0.1699 from 656 to 486 nm, for an Abbe number of 11.0, which doesn't count, since the crystal absorbs at or near those wavelengths.", "Sunlight (AM1.5G) offers 13.1 mA/cm² above the band gap of 2.07 eV, of which a film 500 nm thick on a mirror, with no reflection at its front, absorbs 11.1. With only the radiative loss of a perfect absorber with that gap, a film's efficiency would be 18.1%.", "Spin–orbit coupling, which is left out, narrows the least direct gap by 0.18 eV, and may move the onsets by as much. The absorption at 589 nm could then be much stronger."]}, "run_times": {"this_property": ["HSE06 single point with band energies (8 atoms, 48 k-points, bands at 2 k-points): 45 s on 16 vCPUs (AMD EPYC).", "r²SCAN+rVV10 single point with independent-particle optics, 2 runs (8 atoms, 75 k-points): 25 s (1 k-point for the optics, 15 empty bands) and 2.0 min (40 empty bands) on 4 vCPUs (AMD EPYC).", "Together these used 22 vCPU-minutes."]}}